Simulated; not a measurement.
{"formula": "La2AlSe", "space_group": "Cmcm", "property": "plasma frequency and Fermi velocity", "method": {"name": "r²SCAN+rVV10", "program": "The DFT code and BoltzTraP2 26.3.1", "known_error": "In our tests on 28 metals, its plasma frequencies missed the measured ones by 13% in the median and were mostly too high, most of all in the magnets Fe and FeSn, at 1.7 and 2.6 times the measured."}, "notes": ["BoltzTraP2 interpolated the bands from 396 irreducible k-points. The sums over the Fermi surface are at 300 K, without spin–orbit coupling. The plasma frequency is Drude's, unscreened. All electrons are taken to have one mean free path λ, which isn't calculated. Correlations that make electrons heavier are left out."], "values": {"plasma_frequency_eV": 2.51, "rms_fermi_velocity_1e5_m_per_s": 3.55, "resistivity_times_mean_free_path_1e-16_ohm_m2": 29.7, "lowest_plasma_frequency_eV": 1.83, "highest_plasma_frequency_eV": 3.27, "resistivity_times_mean_free_path_along_best_axis_1e-16_ohm_m2": 18.6, "resistivity_times_mean_free_path_along_worst_axis_1e-16_ohm_m2": 46.4}, "structure": {"cell": {"a": 4.489, "b": 24.265, "c": 4.293}, "sites": [["La", "4c", 0, 0.068, 0.25], ["La", "4c", 0, 0.3161, 0.25], ["Al", "4c", 0, 0.466, 0.25], ["Se", "4c", 0, 0.1922, 0.25]], "relaxed_in": "r²SCAN+rVV10", "starting_structure": "a calculated one from the Alexandria database"}, "ground_state": {"method": "r²SCAN+rVV10", "program": "dft", "energy_above_hull_meV_per_atom": 47, "magnetic_order": "none"}, "notes_on_the_results": {"notes": ["The plasma frequency is 3.27 eV along c, 2.19 along a and 1.83 along b, with a root mean square of 2.51. On their own k-mesh, these sums have 0.56 states per eV and atom at the Fermi level.", "The resistivity times λ is 18.6 × 10⁻¹⁶ Ω m² along c, 39.1 along a and 46.4 along b, with a harmonic mean of 29.7."]}, "run_times": {"this_property": ["r²SCAN+rVV10 single point with band energies, 5 runs (8 atoms, 243 k-points): from 10 s (bands at 75 k-points) to 18 s (bands at 320 k-points) on 16 vCPUs (AMD EPYC), summing to 67 s.", "BoltzTraP2, band interpolation and Boltzmann transport, 3 runs (8 atoms, 6 bands): from 3 s (75 irreducible k-points) to 3 s (396 irreducible k-points) on 4 vCPUs (AMD EPYC), summing to 9 s.", "Together these used 18 vCPU-minutes."]}}